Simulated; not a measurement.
{"formula": "C13H10O5", "space_group": "P-1", "property": "refractive index and optical absorption", "method": {"name": "r²SCAN+rVV10 by independent particles, moved to HSE06's gap, without excitons, local fields, phonons or spin–orbit coupling", "program": "dft", "known_error": "In our tests on three crystals of molecules or rare-gas atoms the refractive index was 6 to 9% too high, partly because their relaxed cells are denser than the measured ones."}, "notes": ["Local fields, which are strong in a molecule or a molecular ion, would lower the index most along its bonds, and can halve the birefringence, though they hardly changed a carbonate's.", "The onsets rest on HSE06's gap, which is too narrow in such crystals, and leave out excitons, which lower a real edge and so take back much of that error, or reverse it. In our two tests, that gap lay 0.3 and 0.4 eV above the measured edge of absorption.", "Coordinates of k are in the reciprocal axes of the conventional cell.", "The remaining notes are on the crystal's structure and ground state.", "In a crystal of molecules, the gap in r²SCAN+rVV10 was typically 35 to 45% narrower than by G₀W₀ in our tests."], "values": {"refractive_index_at_long_wavelengths": 1.74, "electronic_permittivity": 3.04, "refractive_index_at_589_nm": 1.79, "refractive_index_at_589_nm_by_polarisation": {"at 38° from b": 1.59, "at 34° from c": 1.81, "at 44° from a": 1.96}, "birefringence_at_long_wavelengths": 0.32, "birefringence_at_589_nm": 0.366, "abbe_number": 22, "onset_of_direct_absorption_at_1_per_μm_eV": 3.97, "onset_above_band_gap_eV": 0.12, "onset_of_direct_absorption_at_10_per_μm_eV": 4.75, "direct_absorption_at_589_nm_per_μm": 0, "efficiency_of_an_ideal_solar_cell_0.5_μm_thick_by_direct_absorption_percent": 0.1}, "structure": {"cell": {"a": 6.889, "b": 8.534, "c": 9.505, "alpha": 83.28, "beta": 88.21, "gamma": 74.8}, "sites": [["C", "2i", 0.0143, 0.3482, 0.2837], ["C", "2i", 0.0382, 0.2538, 0.4155], ["C", "2i", 0.0904, 0.702, 0.4722], ["C", "2i", 0.1431, 0.5117, 0.7409], ["C", "2i", 0.1811, 0.281, 0.1891], ["C", "2i", 0.2154, 0.1145, 0.4137], ["C", "2i", 0.2425, 0.5583, 0.4947], ["C", "2i", 0.2341, 0.7015, 0.0533], ["C", "2i", 0.2693, 0.4653, 0.6277], ["C", "2i", 0.2906, 0.918, 0.1627], ["C", "2i", 0.3401, 0.1482, 0.2808], ["C", "2i", 0.3673, 0.0442, 0.8226], ["C", "2i", 0.4368, 0.0017, 0.2071], ["H", "2i", 0.0677, 0.7765, 0.3706], ["H", "2i", 0.1634, 0.4404, 0.844], ["H", "2i", 0.1456, 0.6571, 0.1385], ["H", "2i", 0.1335, 0.7888, 0.9777], ["H", "2i", 0.2644, 0.9781, 0.7914], ["H", "2i", 0.3267, 0.6002, 0.0025], ["H", "2i", 0.341, 0.5143, 0.4086], ["H", "2i", 0.3078, 0.148, 0.8813], ["H", "2i", 0.3892, 0.3534, 0.6417], ["H", "2i", 0.4319, 0.8409, 0.6079], ["O", "2i", 0.1093, 0.9749, 0.1745], ["O", "2i", 0.2012, 0.3248, 0.0651], ["O", "2i", 0.2616, -0.0023, 0.5037], ["O", "2i", 0.3732, 0.778, 0.1102], ["O", "2i", 0.4765, 0.233, 0.3221]], "relaxed_in": "r²SCAN+rVV10", "starting_structure": "a measured one from the Crystallography Open Database"}, "ground_state": {"method": "r²SCAN+rVV10", "program": "dft", "energy_above_hull_meV_per_atom": 281, "magnetic_order": "none"}, "notes_on_the_results": {"notes": ["Every transition is moved up by 1.19 eV, which makes the least direct gap 3.86 eV, as in HSE06. That is also its band gap, to within 0.02 eV.", "The transition across r²SCAN+rVV10's least direct gap, at a point near k = (0.28, 0.14, −0.04), is weak: its Kane energy 2|p|²/m is 0.01 eV, as a mean over polarisations. The first transition at that point whose mean Kane energy is 1 eV or more lies 1.44 eV higher.", "Some polarisation reaches 1 per μm at 3.86 eV, and at 4.69 eV all of them do, a spread of 0.83 eV. The first polarisation lies at 20° from c and the last at 29° from b, 60° apart. In between, the strongest absorption falls back to 1.6 per μm, at 3.96 eV.", "Up to 11 eV, the mean ε₂, smoothed by 0.1 eV, has peaks of 5.4 at 5.3 eV, 1.9 at 6.4 eV, 1.8 at 7.7 eV and 1.3 at 9.6 eV.", "The remaining notes are on the crystal's structure and ground state.", "Its volume ends 7% smaller than in the measured structure from which it began. The calculation leaves out thermal and zero-point expansion."]}, "run_times": {"this_property": ["HSE06 single point with band energies (56 atoms, 24 k-points, bands at 6 k-points): 40 s on 32 vCPUs (Intel Xeon).", "r²SCAN+rVV10 single point with independent-particle optics (56 atoms, 36 k-points, 224 bands, k·p interpolation between the k-points): 65 s on 16 vCPUs (Intel Xeon).", "r²SCAN+rVV10 single point with independent-particle optics (56 atoms, 36 k-points, 1 k-point for the optics, 78 empty bands): 37 s on 16 vCPUs (Intel Xeon).", "Together these used 49 vCPU-minutes."]}}